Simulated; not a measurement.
{"formula": "Mg30NiVO32", "space_group": "P4/mmm", "property": "effective masses", "method": {"name": "r²SCAN+U without spin–orbit coupling or phonons, as the bare bands' conductivity masses, averaged over each edge's carriers at 300 K", "program": "The DFT code and BoltzTraP2 26.3.1"}, "notes": ["A carrier's mass is the harmonic mean over directions.", "The distance to the next band is the least at one k-point, among the states within 0.1 eV of the edge.", "A density-of-states mass is that of one band with both spins which would hold as many carriers.", "The moments are held in their order, which a real crystal may have lost at 300 K. Another order, even of nearly the same energy, can halve or double a heavy mass.", "Values are capped at 50 mₑ. A heavier mass is only rough, and the interpolation's noise can make it far too light.", "The calculated cell is nearly 32 copies of a smaller one. That folds the bands, so the next band can be the same one, brought from another wavevector.", "These masses can depend strongly on the U, and with the same U two codes differed by a quarter in one of our tests. Real carriers in such a crystal may hop as small polarons, which are left out.", "The remaining notes are on the crystal's structure and ground state.", "In our tests on oxides, the gap in r²SCAN with a U missed measured ones by 0.5 eV on average, and was about as often too wide as too narrow.", "r²SCAN+U can choose the wrong magnetic order, or give one to a crystal that really has none."], "caution": "Some of these results are doubtful; see the notes after them.", "values": {"electron_mass_mₑ": "over 50", "electron_masses_by_direction_mₑ": {"in the ab plane": "over 50", "along c": "over 50"}, "electron_density_of_states_mass_mₑ": 14, "effective_density_of_conduction_states_at_300_K_per_cm3": 1.4e+21, "distance_to_the_next_conduction_band_of_its_spin_eV": 0.0, "distance_to_the_conduction_bottom_of_the_other_spin_eV": 0.8, "hole_mass_mₑ": "over 50", "hole_masses_by_direction_mₑ": {"in the ab plane": "over 50", "along c": "over 50"}, "hole_density_of_states_mass_mₑ": 28, "effective_density_of_valence_states_at_300_K_per_cm3": 3.7e+21, "distance_to_the_next_valence_band_of_its_spin_eV": 0.0, "distance_to_the_valence_top_of_the_other_spin_eV": "over 3"}, "structure": {"cell": {"a": 8.417, "c": 8.417}, "sites": [["Mg", "1a", 0, 0, 0], ["Mg", "1c", 0.5, 0.5, 0], ["Mg", "2e", 0, 0.5, 0.5], ["Mg", "2f", 0, 0.5, 0], ["Mg", "4j", 0.2499, 0.2499, 0], ["Mg", "4k", 0.249, 0.249, 0.5], ["Mg", "8s", 0.2495, 0, 0.2505], ["Mg", "8t", 0.2494, 0.5, 0.2496], ["Ni", "1b", 0, 0, 0.5], ["V", "1d", 0.5, 0.5, 0.5], ["O", "2g", 0, 0, 0.2487], ["O", "2h", 0.5, 0.5, 0.2455], ["O", "4i", 0, 0.5, 0.2497], ["O", "4l", 0.2497, 0, 0], ["O", "4m", 0.2507, 0, 0.5], ["O", "4n", 0.2495, 0.5, 0], ["O", "4o", 0.2453, 0.5, 0.5], ["O", "8r", 0.25, 0.25, 0.2504]], "relaxed_in": "r²SCAN+U (U = 2.4 eV on Ni and 1 eV on V)", "starting_structure": "a calculated one from the Materials Project"}, "ground_state": {"method": "r²SCAN+U", "program": "dft", "energy_above_hull_meV_per_atom": 16, "magnetic_order": "ferromagnetic", "kind_of_order_is_decided_in_this_method": false}, "notes_on_the_results": {"notes": ["Electrons: 67 mₑ in the ab plane and 57 along c, with a harmonic mean of 63. Their density-of-states mass, that of one band with both spins which would hold as many carriers as all their valleys do, is 14.5 mₑ. At the edge's own wavevector, the next band of its spin lies 0.06 eV higher. Among the states within 0.1 eV of the edge, that vertical distance falls to zero. The other spin's edge lies about 0.80 eV higher.", "Holes: 320 mₑ in the ab plane and 280 along c, with a harmonic mean of 300. Their density-of-states mass, that of one band with both spins which would hold as many carriers as all their valleys do, is 27.8 mₑ. Two bands of one spin meet at the edge, to within 5 meV. The other spin's edge lies about 3.01 eV lower.", "The interpolation failed our checks on a uniform k-mesh of 125 points, so these masses are from one of 250, with any finer points near the band edges.", "A check of the slopes at some points suggests that the interpolation makes the holes about 8% too heavy.", "The remaining notes are on the crystal's structure and ground state.", "The lowest calculated mixture of competing phases rests on the fitted energy of Ni, with which that metal's compounds are usually off by 0.1 eV for each of its atoms, and seldom by over 0.3. Alloys and other metal-rich compounds of Ni are left out in r²SCAN+U, and one of them might lower the mixture.", "The magnetic order is undecided, since the lowest states are too close to rank with confidence."], "on_the_method": {"known_error": "We have no test on magnets or on bands as narrow as its electrons' and holes', whose masses depend strongly on the functional and the U, and whose real carriers often hop as small polarons."}}, "run_times": {"this_property": ["r²SCAN+U single point with band energies, 14 runs (64 atoms, 150 k-points, spin-polarised): from 45 s (bands at 1 k-point) to 7.2 min (bands at 160 k-points) on 16 vCPUs, summing to 45 min.", "BoltzTraP2, band interpolation and Boltzmann transport, 2 runs (64 atoms, 5 bands): 3 s (18 irreducible k-points) and 3 s (76 irreducible k-points) on 4 vCPUs (AMD EPYC).", "Together these used 12 vCPU-hours."]}}